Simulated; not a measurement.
{"formula": "SrAgSBr", "space_group": "R-3m", "property": "effective masses", "method": {"name": "r²SCAN+rVV10 without spin–orbit coupling or phonons, as the bare bands' conductivity masses, averaged over each edge's carriers at 300 K", "program": "The DFT code and BoltzTraP2 26.3.1", "known_error": "In our tests against HSE06 with spin–orbit coupling, r²SCAN's mean masses were 8% off for the electrons of 12 semiconductors and 13% off for the holes of nine, which were mostly too light."}, "notes": ["A carrier's mass is the harmonic mean over directions.", "The distance to the next band is the least at one k-point, among the states within 0.1 eV of the edge.", "Coordinates of k are in the reciprocal axes of the conventional cell.", "The remaining notes are on the crystal's structure and ground state.", "r²SCAN+rVV10 puts Cu's and Ag's filled d levels too high, so such a compound's gap is typically 0.6 to 1.1 eV too narrow, and can close."], "values": {"electron_mass_mₑ": 0.44, "electron_masses_by_direction_mₑ": {"in the ab plane": 0.37, "along c": 0.66}, "electron_density_of_states_mass_mₑ": 0.42, "effective_density_of_conduction_states_at_300_K_per_cm3": 6.9e+18, "conduction_bottom_at": "Γ", "distance_to_the_next_conduction_band_eV": 0.91, "hole_mass_mₑ": 2.7, "hole_masses_by_direction_mₑ": {"in the ab plane": 2.6, "along c": 3.0}, "hole_density_of_states_mass_mₑ": 4.3, "effective_density_of_valence_states_at_300_K_per_cm3": 2.2e+20, "valence_top_at": "near k = (0.04, 0.04, 0.17)", "distance_to_the_next_valence_band_eV": 0.0}, "structure": {"cell": {"a": 4.331, "c": 39.82}, "sites": [["Ag", "6c", 0, 0, 0.1879], ["Sr", "6c", 0, 0, 0.4135], ["S", "6c", 0, 0, 0.1215], ["Br", "6c", 0, 0, 0.2952]], "relaxed_in": "r²SCAN+rVV10", "starting_structure": "a calculated one from the Alexandria database"}, "ground_state": {"method": "r²SCAN+rVV10", "program": "dft", "energy_above_hull_meV_per_atom": 35, "magnetic_order": "none"}, "run_times": {"this_property": ["r²SCAN+rVV10 single point with band energies, 3 runs (8 atoms, 64 k-points): from 10 s (bands at 42 k-points) to 20 s (bands at 59 k-points) on 4 vCPUs (Intel Xeon), summing to 40 s.", "r²SCAN+rVV10 single point with band energies, 3 runs (8 atoms, 64 k-points): from 5 s (bands at 89 k-points) to 31 s (bands at 320 k-points) on 16 vCPUs, summing to 58 s.", "BoltzTraP2, band interpolation and Boltzmann transport (8 atoms, 6 bands, 170 irreducible k-points): 3 s on 4 vCPUs (AMD EPYC).", "Together these used 18 vCPU-minutes."]}}